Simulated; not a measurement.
{"formula": "Cu2HgGeS4", "space_group": "Pmn2_1", "property": "vacancy", "of": {"defect": "S vacancy", "site": ["S", "2a", 0, 0.3432, 0.091], "charge": 0}, "method": {"name": "r²SCAN supercell, relaxed in a fixed cell", "program": "dft", "known_error": "In 25 pure metals the vacancy's energy was 0.3 eV from the measured one on average and up to 1.1 eV off, and five vacancies other than O's in compounds with a gap were 0.2 to 1.1 eV too low; no alloy or metallic compound was checked, and of magnetic compounds only two oxides, whose O vacancies were 0.3 and 0.9 eV too high."}, "notes": ["It is in a supercell of 64 atoms that repeats every 11.9 Å.", "In the compound the chemical potential of S is at most its element's, and wherever it is lower, the vacancy costs less by as much.", "Only the neutral defect was calculated, though in a crystal with a gap a charged one may cost less.", "An element's sites are numbered in the order in which the structure lists them.", "The values leave out spin–orbit coupling.", "The remaining notes are on the crystal's structure and ground state.", "r²SCAN puts Cu's and Ag's filled d levels too high, so such a compound's gap is typically 0.6 to 1.1 eV too narrow, and can close."], "structure": {"cell": {"a": 7.704, "b": 6.544, "c": 6.316}, "sites": [["Cu", "4b", 0.2495, 0.1698, 0], ["Hg", "2a", 0, 0.3448, 0.4947], ["Ge", "2a", 0, 0.6776, 0.0033], ["S", "2a", 0, 0.3432, 0.091], ["S", "2a", 0, 0.7088, 0.6479], ["S", "4b", 0.2297, 0.8446, 0.1382]], "relaxed_in": "r²SCAN", "starting_structure": "a calculated one from the Materials Project"}, "values": {"formation_energy_with_its_atom_put_in_its_element_eV": 1.59, "the_same_with_no_atom_moved_eV": 2.88, "element_as": "orthorhombic S₈ (space group Fddd)", "change_of_net_moment_muB": 0.0}, "ground_state": {"method": "r²SCAN", "program": "dft", "energy_above_hull_meV_per_atom": 1, "magnetic_order": "none"}, "notes_on_the_results": {"notes": ["Of the sites that DFT relaxed, the cheapest is S1.", "Relaxing moves the nearest atoms: 1 Ge by 0.19 Å inwards; 2 Cu by 0.57 Å outwards; 1 Hg by 0.99 Å inwards. The distances that shorten by 0.4 Å or more, to under 3.6 Å, are 1 Ge–Hg from 3.79 to 2.72 Å, 2 Cu–Hg from 3.88 to 3.41 Å and 2 Cu–Cu from 3.86 to 3.43 Å.", "The crystal's gap in r²SCAN is 0.36 eV, and the vacancy leaves no level deep in it, and no free electrons or holes. Its filled levels lie in the valence band or near it, so any electrons that it frees lie that low, which doesn't rule out a deep donor.", "A learned potential (PET-OMat) gave DFT its first guesses. It also pushed the atoms around this vacancy to look for other minima, and the lowest that it reached in that way led DFT to the same energy as another starting structure. From the undistorted crystal, DFT reached the same energy. Also relaxed: S2, 0.09 eV higher (its largest move is Hg's 1.33 Å and its shortest new contact is Ge–Hg at 2.77 Å); S3, 0.15 eV higher (its largest move is Hg's 1.05 Å and its shortest new contact is Ge–Hg at 2.70 Å)."]}, "run_times": {"this_property": ["The learned potential PET-OMat, relaxations of a supercell with a vacancy (63 atoms, 3 defect positions): 57 s on 16 vCPUs (AMD EPYC).", "r²SCAN relaxation in a fixed cell, 8 runs (2×2×2 k-mesh): from 33 s (64 atoms, 5 steps) to 77 s (63 atoms, 9 steps) on 16 vCPUs (AMD EPYC), summing to 6.9 min.", "r²SCAN single point, 20 runs (63 atoms): from 23 s (2×2×2 k-mesh) to 96 s (32 k-points) on 16 vCPUs, summing to 16 min.", "r²SCAN single point (16 atoms, 32 k-points): 14 s on 4 vCPUs (AMD EPYC).", "Together these used 6.4 vCPU-hours.", "Its runs, timed or not, include those on the perfect crystal, but not any shared ones behind its element's energy."]}}